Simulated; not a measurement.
{"step": "MoI2* + H* → MoI* + HI*", "face": "tetragonal MoSi₂(110)", "about": "Part of a network of reactions for the thermal atomic layer deposition of MoSi2 on itself. The slab was cut from the crystal at rev-vdW-DF2's lattice (a = 3.215, c = 7.867 Å), and is 6.8 Å thick, with its lowest 50% of atoms held and Mo and Si outermost. In rev-vdW-DF2 its surface energy is 8% above that of the lowest face that was tried, (112), at chemical potentials midway between those of the film's equilibria with its two neighbouring solids. In rev-vdW-DF2's tests of this slab with Cl, CO and an adatom, a finer k-mesh than the energies' moved an energy of adsorption by up to 0.005 eV (0.2%), a wider cell (where the site was the same) by 0.007 eV (0.3%), and more held layers by 0.04 eV (2.1%), where the percentages are of those energies' mean size. The film is taken to be this form of the crystal, though it may grow in another, or be amorphous.", "method": "Plane-wave PAW DFT in our DFT code. rev-vdW-DF2 made the structures and vibrations, from starts that learned potentials proposed, and r²SCAN+rVV10, optB88-vdW and RPBE are single points on those structures. optB88-vdW is close kin to rev-vdW-DF2, so their agreement shows little, and RPBE has no dispersion, so it binds large fragments too weakly. A star marks what is adsorbed. Each fragment is alone in its cell on a clean face, where a film that grows is crowded and rough. Energies are electronic, with no zero-point energy unless they say so. The slab is Mo28Si56, with its lowest 42 atoms held, in a cell of 1.25 nm² by 22.5 Å, with a dipole correction. Its k-mesh is 2×2 shifted for structures and 3×3 for energies, which are extrapolated from a Gaussian smearing of 0.2 eV. Each energy had a search for lower electronic states. rev-vdW-DF2's also tested for a magnet, and the other methods have spin only where it found one. Wavenumbers are with the slab held still, so by the reduced mass the stretch of a bond to one of its atoms is too low, by up to about half where that atom is much the lighter. Reactants and products are each at their lowest found, and apart, from runs that aren't among those timed here. Atoms count as bonded within 1.22 times the sum of their covalent radii plus 0.1 Å, and hollows of different stacking aren't told apart.", "search": "The learned potential PET-MAD began 18 scans and 40 guesses with the bonds half made, and refined the lowest, which it also tried at 24 other places. Another learned potential climbed from 32 copies of the lowest tops. DFT tried 3 of the lowest paths, and a lower one may exist. Moves between sites and conformers are taken to be faster than the step. One calculator jumped between all these structures, which is the likely cause of any warning on its trajectory's energy.", "known_errors": ["Against 15 barriers of small molecules on Ru, Rh, Ir and NiAl, derived from measurements (three are those of functionals that match molecular beams, one of them RPBE), the mean absolute error was 0.41 eV (46% of the mean size) in rev-vdW-DF2, 0.50 (55%) in r²SCAN+rVV10, 0.35 (39%) in optB88-vdW and 0.16 (18%) in RPBE. On average rev-vdW-DF2 put the 7 from the gas 0.56 eV (77%) too low, the 5 splittings on the surface 0.29 eV (31%) too low and the 3 recombinations 0.28 eV (22%) too high. In rev-vdW-DF2, 29 differences between them of over 0.2 eV (0.87 on average) were 58% off, and 86% had the right sign. So rev-vdW-DF2 missed our pass mark (0.2 eV and 25%, with differences under 50% off and 85% right in sign). RPBE met it. Trends between faces are barely tested. No measured case had a halogen, a precursor or a large ligand, or was on Mo or a silicide.", "In all 26 whole reactions that were checked against tabulated enthalpies (of metal halides, carbonyls and RuO₄), all four methods put the way from the gaseous precursor to the film too far uphill, by a mean 1.6 to 1.9 eV a molecule (47% to 57% of the mean size). Their spread doesn't show this error, and how it's shared among the steps is unknown.", "A random 162 steps were searched again on PET-MAD alone, about three times as hard and from another seed. In rev-vdW-DF2 its top was over 0.1 eV lower (about 14% of a typical barrier) in 24, and that much higher in 11. Only 10 of the lower ones were converged saddles that lead to the products, and those were at most 0.5 eV lower.", "As a test of the program alone, VASP made r²SCAN+rVV10 single points on the same structures for 1099 steps of smaller fragments without spin. Its barriers differed from our DFT code's by a mean 0.004 eV (0.6% of their mean size), and by at most 0.03."], "outcome": "The top is a saddle that was converged on DFT's forces, with a negative curvature along its mode. DFT relaxations from its two sides gave the structures before and after it. Those could stop at 0.05 eV/Å, so either may be a shelf and no true minimum.", "top_above_the_reactants_eV": {"rev-vdW-DF2": 1.99, "r²SCAN+rVV10": 2.12, "optB88-vdW": 2.02, "RPBE": 1.97, "range": "0.15 eV, 7% of their mean size (0.13 eV without RPBE)"}, "reaction_energy_eV": {"rev-vdW-DF2": 1.85, "r²SCAN+rVV10": 1.97, "optB88-vdW": 1.87, "RPBE": 1.75, "range": "0.22 eV, 12% of their mean size (0.12 eV without RPBE)", "signs": "agree"}, "rates": {"about": "By transition-state theory, at kT/h over the highest in free energy of the top and the two sides, with no tunnelling, diffusion or count of equivalent paths. Where two fragments meet, a constant is per site, and is to be multiplied by both coverages. The adsorbate's atoms vibrate harmonically on a rigid slab, with imaginary modes and those under 50 cm⁻¹ raised to that, which understates the entropy of what is loosely bound.", "°C": [200, 300, 400], "forward": {"rev-vdW-DF2_zero_point_change_to_the_top_eV": -0.05, "rev-vdW-DF2_prefactor_over_the_top_at_300_°C_per_s": "6.7e+12", "log10_rate_constant_per_s": {"rev-vdW-DF2": [-7.9, -4.2, -1.7], "r²SCAN+rVV10": [-9.2, -5.4, -2.6], "optB88-vdW": [-8.2, -4.5, -1.9], "RPBE": [-7.6, -4.0, -1.5], "range": [1.6, 1.4, 1.1], "range_without_RPBE": [1.3, 1.2, 0.9]}}, "backward": {"rev-vdW-DF2_zero_point_change_to_the_top_eV": -0.07, "rev-vdW-DF2_prefactor_over_the_top_at_300_°C_per_s": "3.0e+12", "log10_rate_constant_per_s": {"rev-vdW-DF2": [11.6, 11.8, 11.9], "r²SCAN+rVV10": [11.6, 11.8, 11.9], "optB88-vdW": [11.6, 11.8, 11.9], "RPBE": [10.8, 11.1, 11.4], "range": [0.8, 0.7, 0.5], "range_without_RPBE": [0.0, 0.0, 0.0]}}}, "in_rev-vdW-DF2": {"apart": {"MoI2*": "Mo to 2 Mo and 2 Si; I to 1 Mo (×2)", "H*": "H to 1 Mo", "MoI*": "Mo to 2 Mo and 2 Si; I to 1 Mo", "HI*": "I to 1 Mo"}, "along_the_path": {"before": {"eV_against_the_top_on_the_structures_mesh": -1.75, "parting_Mo1–I3_Å": 2.82, "forming_I3–H4_Å": 4.47, "bonded": "Mo to 3 Mo and 3 Si; I to 1 Mo (×2); H to 1 Mo"}, "top": {"eV_against_the_top_on_the_structures_mesh": 0.0, "parting_Mo1–I3_Å": 4.36, "forming_I3–H4_Å": 1.77, "bonded": "Mo to 2 Mo and 2 Si; I to 1 Mo (×2)"}, "after": {"eV_against_the_top_on_the_structures_mesh": -0.15, "parting_Mo1–I3_Å": 4.02, "forming_I3–H4_Å": 1.67, "bonded": "Mo to 2 Mo and 2 Si; I to 1 Mo (×2)"}}, "at_the_top": {"bonds_to_the_slab_Å": {"Mo1–Si(s)": [2.32, 2.33], "Mo1–Mo(s)": [2.5, 3.22], "I2–Mo(s)": [2.9], "I3–Mo(s)": [2.87]}, "own_bonds_Å": {"Mo1–I2": 2.81, "I3–H4": 1.77}, "bader_charge_e": -0.49, "bader_charges_e": {"Mo1": 0.06, "I2": -0.44, "I3": -0.04, "H4": -0.07}, "work_function_eV": {"clean": 4.45, "with_it": 4.37}, "d_band_centre_of_the_bonded_atoms_when_clean_eV": -0.11, "largest_move_of_a_slab_atom_Å": 0.23, "wavenumbers_cm-1": "293i 27 32 65 74 94 130 155 163 237 255 1164", "structure_Å": "Mo1 0.00 0.00 1.69; I2 1.84 -1.76 2.87; I3 -2.83 -3.15 2.72; H4 -4.49 -2.75 2.23; Si(s) -0.56 -1.50 0.01; Si(s) 1.41 0.85 0.06; Mo(s) -1.32 1.16 -0.08; Mo(s) 2.05 -1.80 -0.02; Mo(s) -2.24 -3.33 -0.09"}}, "run_times": ["a search for a fragment's poses with the learned potential PET-MAD (87 atoms): 215 s on 16 vCPUs (AMD EPYC).", "a search for a step's saddles with the learned potential PET-MAD (88 atoms): 767 s on 16 vCPUs (AMD EPYC).", "rev-vdW-DF2 search for a saddle and its ends in our DFT code, with the learned potential PET-MAD choosing the steps, 2 runs (88 atoms): 1,132 to 4,325 s each on 16 vCPUs (AMD EPYC, Intel Xeon).", "rev-vdW-DF2 relaxation of a slab in our DFT code (84 atoms): 23 s on 16 vCPUs (AMD EPYC).", "rev-vdW-DF2 single point on a slab in our DFT code, with a search for lower electronic states, 3 runs (84 to 88 atoms): 35 to 324 s each on 16 vCPUs (AMD EPYC, Intel Xeon).", "r²SCAN+rVV10 single point on a slab in our DFT code, with a search for lower electronic states, 2 runs (84 to 88 atoms): 246 to 251 s each on 16 vCPUs (Intel Xeon).", "optB88-vdW single point on a slab in our DFT code, with a search for lower electronic states, 2 runs (84 to 88 atoms): 49 to 63 s each on 16 vCPUs (AMD EPYC, Intel Xeon).", "RPBE single point on a slab in our DFT code, with a search for lower electronic states, 2 runs (84 to 88 atoms): 94 to 101 s each on 16 vCPUs (Intel Xeon).", "searches for saddles and their ends with a learned potential, and not DFT (88 atoms): 22 s on one shared H100.", "rev-vdW-DF2 force constants of an adsorbate by finite differences in our DFT code (88 atoms): 280 s on 16 vCPUs (AMD EPYC)."]}